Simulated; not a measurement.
{"material": "GaN with Zn on 12.5% of the cation sites and W on 4.17% of the cation sites, stress-free", "wanted": "its permittivity, stiffness and piezoelectric constants", "series": ["GaN with 3n Zn on cation sites and n W on cation sites, in a cell of 48 formula units, stress-free: the number n changes"], "method": "Plane-wave PAW DFT in our DFT code, at 0 K, in a neutral periodic cell of 48 formula units, Ga40Zn6W2N48, with a smooth cutoff centred at 570 eV (510 in HSE06). Structures were searched with the learned potential PET-MAD, and relaxed on the forces of r²SCAN+rVV10. The cations are in one fixed quasi-random arrangement. The cell's a and c are relaxed, and it keeps its hexagonal shape. Values in r²SCAN, PBEsol, LDA and HSE06 are each relaxed again in that functional, on its own lattice. Gaps are between the last filled and the first empty level on four k-points that include Γ, after a search for lower electronic states. Optical permittivities and Born charges are by perturbation theory, on k-points that our DFT code refines. The ions' harmonic response, the stiffness and the Berry phases are by finite differences on a shifted 2×2×2 k-mesh, and in HSE06 on those four points.", "definitions": "Permittivities are relative and at fixed strain, stiffnesses are at fixed field, and piezoelectric constants are the proper ones. All are those of one domain, with no part from moving walls, hopping defects or a change of phase. Axis 3 is c, from a cation to the anion that it bonds along c, and the tensors are averaged about it. d33f = e33/C33 and e31f = e31 − e33·C13/C33 are a clamped film's, kt² = e33²/(e33² + ε₀·ε33·C33), and the sound speed is the longitudinal one at open circuit. The effective polar frequency is that at which one vibration with all the Born charges' strength would give the ions' part of the permittivity. The shifts are means along axis 3, for a field or a strain along it, and linearity is tested only there. Coordinations are Hoppe's effective ones.", "known_errors": ["Mean errors of r²SCAN+rVV10 against measurements at room temperature, with marks that were set beforehand: undoped wurtzites' stiffness, 5% on 15 values (mark 10%); undoped wurtzites' piezoelectric constants, 17% on 6 values (mark 20%); undoped wurtzites' static permittivity, 8% on 5 values (mark 15%); d33 in wurtzite alloys other than AlScN, 57% on 4 values (mark 30%), which misses; their gain in d33, 37% on 6 changes with doping (mark 50%); wurtzites' optical permittivity, 12% on 11 values (mark 10%) and 37% on 5 changes with doping (mark 50%), which misses.", "For GaN alone, the sizes were off by these amounts: static permittivity +0 to +1% (2 values); stiffness −2 to +5% (5 values); optical permittivity +1% (1 value).", "Most alloys' measured values are films' or resonators', and laboratories differ by up to about half, so that error may not all be the method's. Strained films, GaN's piezoelectric constants and hosts other than AlN, GaN and ZnO weren't checked against measurements.", "Against denser k-meshes, in three alloys, the semilocal permittivities, stiffnesses and e33 moved by 0.2% at most, and the shears' e by under 2%.", "In 8 polar cells VASP, along our DFT code's patterns of shifts, differed on average by 12.6% in the ions' part of ε33, 1.2% in e33 and 0.3% in C33.", "In 12 nitride alloys, the standard deviation between two or three quasi-random arrangements was 0 to 8% in e33, 1 to 12% in d33f and 0 to 5% in ε33."], "phases": {"wurtzite": {"static_permittivity_33": {"r²SCAN+rVV10": 12.58, "r²SCAN": 12.74, "PBEsol": 13.54, "LDA": 13.0, "HSE06": 12.37}, "static_permittivity_11": {"r²SCAN+rVV10": 10.78, "r²SCAN": 10.87, "PBEsol": 11.55, "LDA": 11.11, "HSE06": 10.44}, "optical_permittivity_33": {"r²SCAN+rVV10": 6.15, "r²SCAN": 6.12, "PBEsol": 6.81, "LDA": 6.66, "HSE06": 5.6}, "optical_permittivity_11": {"r²SCAN+rVV10": 5.86, "r²SCAN": 5.84, "PBEsol": 6.47, "LDA": 6.3, "HSE06": 5.38}, "e33_C_per_m2": {"r²SCAN+rVV10": 0.8, "r²SCAN": 0.7, "PBEsol": 0.76, "LDA": 0.86, "HSE06": 0.7}, "e31_C_per_m2": {"r²SCAN+rVV10": -0.42, "r²SCAN": -0.38, "PBEsol": -0.41, "LDA": -0.45, "HSE06": -0.37}, "e15_C_per_m2": {"r²SCAN+rVV10": -0.26, "r²SCAN": -0.22, "PBEsol": -0.24, "LDA": -0.27, "HSE06": -0.23}, "d33_pm_per_V": {"r²SCAN+rVV10": 3.2, "r²SCAN": 2.8, "PBEsol": 3.3, "LDA": 3.4, "HSE06": 2.8}, "d31_pm_per_V": {"r²SCAN+rVV10": -1.6, "r²SCAN": -1.4, "PBEsol": -1.6, "LDA": -1.7, "HSE06": -1.4}, "d15_pm_per_V": {"r²SCAN+rVV10": -3.0, "r²SCAN": -2.6, "PBEsol": -3.0, "LDA": -3.2, "HSE06": -2.6}, "d33f_pm_per_V": {"r²SCAN+rVV10": 2.3, "r²SCAN": 2.05, "PBEsol": 2.33, "LDA": 2.43, "HSE06": 2.05}, "e31f_C_per_m2": {"r²SCAN+rVV10": -0.64, "r²SCAN": -0.57, "PBEsol": -0.63, "LDA": -0.7, "HSE06": -0.57}, "thickness_coupling_kt2_percent": {"r²SCAN+rVV10": 1.6, "r²SCAN": 1.3, "PBEsol": 1.5, "LDA": 1.8, "HSE06": 1.3}, "C33_GPa": {"r²SCAN+rVV10": 348, "r²SCAN": 343, "PBEsol": 328, "LDA": 352, "HSE06": 342}, "C11_GPa": {"r²SCAN+rVV10": 330, "r²SCAN": 327, "PBEsol": 312, "LDA": 333, "HSE06": 331}, "C12_GPa": {"r²SCAN+rVV10": 133, "r²SCAN": 128, "PBEsol": 125, "LDA": 135, "HSE06": 128}, "C13_GPa": {"r²SCAN+rVV10": 99, "r²SCAN": 95, "PBEsol": 94, "LDA": 102, "HSE06": 95}, "C44_GPa": {"r²SCAN+rVV10": 85, "r²SCAN": 86, "PBEsol": 80, "LDA": 84, "HSE06": 88}, "sound_speed_along_c_km_per_s": {"r²SCAN+rVV10": 7.47, "r²SCAN": 7.43, "PBEsol": 7.27, "LDA": 7.44, "HSE06": 7.43}, "gap_eV": {"r²SCAN+rVV10": 1.19, "r²SCAN": 1.23, "PBEsol": 0.96, "LDA": 0.87, "HSE06": 2.2}, "lattice_constants_A": {"r²SCAN+rVV10": [3.201, 5.195], "r²SCAN": [3.209, 5.207], "PBEsol": [3.206, 5.204], "LDA": [3.175, 5.157], "HSE06": [3.212, 5.202]}, "what_explains_them_in_r²SCAN+rVV10": {"c_over_a": 1.623, "mean_u": 0.378, "least_and_most_buckling_of_a_column_A": [0.55, 0.69], "volume_per_cation_site_A3": 23.05, "density_g_per_cm3": 6.334, "by_element": {"Ga": {"coordination": 3.9, "bond_A": 1.941, "bader_charge_e": 1.66, "born_charge_11_33_e": [2.7, 2.83], "shift_against_N_pm_per_MV_per_cm": 0.29, "shift_against_N_pm_per_percent_of_strain": 0.82}, "Zn": {"coordination": 3.9, "bond_A": 2.018, "bader_charge_e": 1.12, "born_charge_11_33_e": [1.93, 2.07], "shift_against_N_pm_per_MV_per_cm": 0.36, "shift_against_N_pm_per_percent_of_strain": 0.9}, "W": {"coordination": 4.0, "bond_A": 1.874, "bader_charge_e": 2.48, "born_charge_11_33_e": [3.32, 4.28], "shift_against_N_pm_per_MV_per_cm": 0.08, "shift_against_N_pm_per_percent_of_strain": 1.5}, "N": {"coordination": 3.9, "bond_A": 1.948, "bader_charge_e": -1.63, "born_charge_11_33_e": [-2.63, -2.79]}}, "effective_polar_frequency_11_33_per_cm": [513, 476], "ions'_part_of_the_permittivity_33": {"linear": 6.43, "between fields of ±1 MV/cm": 6.43}, "with_the_ions_clamped": {"e33_C_per_m2": -0.89, "C33_GPa": 442}, "ions'_part_of_e33_C_per_m2": {"linear": 1.68, "between strains of ±0.5%": 1.68}}}}, "changes": {"from": "GaN, stress-free", "the wurtzite phase's static permittivity along c": {"r²SCAN+rVV10": 2.04, "r²SCAN": 2.11, "PBEsol": 2.35, "LDA": 2.3, "HSE06": 2.09, "methods_agree_on_the_sign": "yes"}, "the wurtzite phase's e33, in C/m²": {"r²SCAN+rVV10": 0.01, "r²SCAN": -0.03, "PBEsol": 0.01, "LDA": 0.05, "HSE06": -0.07, "methods_agree_on_the_sign": "no"}, "the wurtzite phase's d33 with its plane clamped, in pm/V": {"r²SCAN+rVV10": 0.34, "r²SCAN": 0.23, "PBEsol": 0.37, "LDA": 0.45, "HSE06": 0.13, "methods_agree_on_the_sign": "yes"}, "the wurtzite phase's thickness coupling kt², in %": {"r²SCAN+rVV10": 0.0, "r²SCAN": -0.1, "PBEsol": 0.0, "LDA": 0.1, "HSE06": -0.3, "methods_agree_on_the_sign": "too close to tell"}, "the wurtzite phase's C33, in GPa": {"r²SCAN+rVV10": -56, "r²SCAN": -56, "PBEsol": -54, "LDA": -57, "HSE06": -59, "methods_agree_on_the_sign": "yes"}}, "r²SCAN+rVV10_structure_of_the_wurtzite_phase": {"cell_A": [[9.604, 0.0, 0.0], [0.0, 11.09, 0.0], [0.0, 0.0, 10.389]], "fractional_positions": {"Ga": "0.0073 0.0027 0.0045; 0.1652 0.2519 0.0035; 0.9996 0.1666 0.2526; 0.1646 0.4171 0.2521; 0.0023 0.9995 0.4982; 0.1664 0.2519 0.4978; 0.0003 0.1657 0.7495; 0.1608 0.4142 0.7515; 0.0014 0.5020 0.0034; 0.1673 0.7488 0.0046; 0.0034 0.6661 0.2501; 0.1658 0.9130 0.2529; 0.0007 0.5008 0.4974; 0.1681 0.7509 0.4991; 0.0031 0.6685 0.7496; 0.1667 0.9145 0.7483; 0.3258 0.0015 0.0040; 0.4925 0.2490 0.0069; 0.3298 0.1666 0.2534; 0.5000 0.4196 0.2501; 0.4981 0.2499 0.4879; 0.3251 0.1621 0.7510; 0.3242 0.5043 0.0072; 0.4979 0.7387 0.0076; 0.4882 0.9089 0.2549; 0.4997 0.7493 0.4991; 0.4976 0.9167 0.7397; 0.8418 0.2550 0.0061; 0.6692 0.1757 0.2524; 0.6662 0.9979 0.4947; 0.8353 0.2521 0.4981; 0.6724 0.1647 0.7431; 0.8397 0.4166 0.7499; 0.6735 0.5021 0.0065; 0.8355 0.7411 0.0061; 0.8434 0.9099 0.2528; 0.6686 0.5014 0.4878; 0.8338 0.7471 0.4973; 0.6667 0.6753 0.7500; 0.8360 0.9153 0.7397", "Zn": "0.3317 0.9989 0.4989; 0.3336 0.6662 0.2541; 0.3317 0.5034 0.4861; 0.3322 0.6752 0.7494; 0.8339 0.4204 0.2526; 0.6647 0.6659 0.2525", "W": "0.5006 0.4148 0.7479; 0.6674 0.9997 0.9973", "N": "0.0000 0.0013 0.1887; 0.1645 0.2483 0.1888; 0.9990 0.1660 0.4404; 0.1601 0.4143 0.4385; 0.9996 0.0013 0.6893; 0.1653 0.2497 0.6888; 0.9999 0.1664 0.9378; 0.1655 0.4159 0.9376; 0.0054 0.5026 0.1861; 0.1621 0.7533 0.1871; 0.9999 0.6662 0.4386; 0.1602 0.9154 0.4369; 0.0012 0.5015 0.6891; 0.1603 0.7533 0.6868; 0.0001 0.6670 0.9368; 0.1658 0.9164 0.9381; 0.3316 0.0017 0.1888; 0.4996 0.2471 0.1892; 0.3321 0.1721 0.4383; 0.5066 0.4140 0.4387; 0.3328 0.0004 0.6968; 0.5004 0.2504 0.6916; 0.3322 0.1674 0.9393; 0.4996 0.4131 0.9305; 0.3324 0.4907 0.1880; 0.5009 0.7558 0.1850; 0.3338 0.6734 0.4462; 0.5062 0.9158 0.4364; 0.3407 0.4876 0.6996; 0.5061 0.7545 0.6889; 0.3325 0.6654 0.9421; 0.5059 0.9216 0.9410; 0.6684 0.0013 0.1749; 0.8347 0.2440 0.1875; 0.6681 0.1655 0.4388; 0.8340 0.4166 0.4488; 0.6677 0.0011 0.6882; 0.8335 0.2507 0.6902; 0.6654 0.1631 0.9391; 0.8339 0.4161 0.9367; 0.6607 0.4956 0.1845; 0.8389 0.7517 0.1873; 0.6676 0.6665 0.4476; 0.8336 0.9167 0.4385; 0.6616 0.4996 0.6947; 0.8351 0.7500 0.6891; 0.6678 0.6660 0.9369; 0.8287 0.9194 0.9386"}}, "run_times": ["one phase's search with PET-MAD, and its r²SCAN+rVV10 relaxations in our DFT code, 2 runs (96 atoms): 113 to 255 s each on 8 vCPUs (AMD EPYC, Intel Xeon).", "r²SCAN+rVV10 relaxations and responses to fields and strains, for 1 phase, in our DFT code (96 atoms): 5,103 s on 16 vCPUs (AMD EPYC).", "the phases relaxed again in r²SCAN, in our DFT code, with steps from PET-MAD (96 atoms): 57 s on 8 vCPUs (AMD EPYC).", "r²SCAN relaxations and responses to fields and strains, for 1 phase, in our DFT code (96 atoms): 4,521 s on 16 vCPUs (Intel Xeon Platinum 8488C).", "the phases relaxed again in PBEsol, in our DFT code, with steps from PET-MAD (96 atoms): 33 s on 8 vCPUs (AMD EPYC).", "PBEsol relaxations and responses to fields and strains, for 1 phase, in our DFT code (96 atoms): 6,876 s on 16 vCPUs (Intel Xeon).", "the phases relaxed again in LDA, in our DFT code, with steps from PET-MAD (96 atoms): 41 s on 8 vCPUs (AMD EPYC).", "LDA relaxations and responses to fields and strains, for 1 phase, in our DFT code (96 atoms): 7,743 s on 16 vCPUs (Intel Xeon).", "HSE06 relaxations and responses to fields and strains, for 1 phase, in our DFT code (96 atoms): 10,972 s on 16 vCPUs (Intel Xeon)."]}